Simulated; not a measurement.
{"property": "XPS core-level shifts at a defect", "host": "α-Al₂O₃", "formula": "Al2O3", "space_group": "R-3c", "defect": "Ga on a site of Al next to Si on a site of Al", "symbol": "Ga_Al–Si_Al(-1)", "charge": -1, "series": ["Core-level shifts of Si in α-Al₂O₃", "Core-level shifts of Ga in α-Al₂O₃", "Core-level shifts of the host's atoms around a guest on a site of Al next to Si on a site of Al in α-Al₂O₃"], "method": "Every value is calculated by DFT, and not measured, in the plane-wave PAW program VASP 6.6.1. The cell has 190 sites, on a lattice from r²SCAN in our DFT code, with one mean-value k-point, a cutoff of 410 eV, a finer grid for the density than usual and the PAW files Al_GW, Ga_d_GW, O and Si_GW. The start is the lowest state of this charge in an earlier search of many sites, shapes and spins, in r²SCAN and HSE06. Its relaxation is in the meta-GGA r²SCAN, as a closed shell. That state's bonds, charges and core levels are used to choose at most three atoms, within 5.5 Å of the defect. On that structure, r²SCAN, the screened hybrid HSE06 and the GGA PBEsol give each one's binding energy as the difference of two total energies (ΔSCF), without and with a whole core hole. Its electron leaves the cell, the valence electrons relax, and the atoms and the other core electrons are held. The hole has no spin, and there is no spin–orbit coupling. Such an energy holds a constant of the PAW file, so only its shift is given, from a reference in the same supercell. Our own code aligns each cell with the perfect one by its far atoms' core levels, and takes out the potential of a charged defect's images, as Kumagai and Oba's point charges (Phys. Rev. B 89, 195205) in the crystal's calculated static permittivity. Bader charges are from critic2, with the smooth valence density summed in the whole density's basins, so they can differ from all-electron ones. The warm-ups start from neutral atoms' density, which in a charged cell draws a harmless warning from VASP's mixer (BRMIX).", "definitions": "A positive shift is to a higher binding energy. It's that between two peaks of one sample, with one Fermi level, in the limit of few defects. A defect that moves the Fermi level also moves all the peaks together, which isn't counted. A charged defect's own potential is counted, with no screening by free carriers or by a nearby defect of the other sign. The initial-state part is from the Kohn–Sham core level in the ground state, and the screening part is the rest, which is negative where the electrons screen the hole better than at the reference. The final state is the one that an SCF with a closed shell reached, and there are no satellites, widths or intensities. Few atoms lie beside a dilute defect, so a shift doesn't show that its peak could be seen. A small v is a vacancy.", "lab_check": "This method missed its lab check, whose mark was a mean miss of 25%. On 36 shifts of a host's atom with one or two known bonds changed, r²SCAN's mean miss was 0.63 eV, or 56% of the measured shifts' mean size (59% in HSE06 and 52% in PBEsol). Of the 34 that were measured at 0.3 eV or more, it gave 33 the right sign and 1 almost no shift, but it gave the smaller shift of Si–H in silicon the wrong sign. All are lines of O, C, Si, Ge or As, so no metal's line was checked, and none was measured at a lone defect in a bulk crystal. They are of the same bond at a surface, at an interface or in a film, where its strain, screening and charge differ. Our shift was too large in 13 of the 14 where our defect was charged (mostly O–H), and too small in 15 of the 22 where it was neutral. On 6 shifts between two forms of a guest, mostly in heavily doped or implanted samples, r²SCAN's mean miss was 2.55 eV (89%), with every sign right. Most of that miss is from two shifts in SiO₂ between forms of opposite charge, which it made about 2.5 times too large.", "known_error": "In our tests in r²SCAN, a cell about twice as large moved 35 shifts at 16 charged defects by a mean 0.02 eV (1.5% of their mean size) and at most 0.08, and 12 shifts at 6 neutral ones by a mean 0.04 eV (6%) and at most 0.15, at a deep defect in silicon. A cutoff of 600 eV with harder PAW files for the light elements moved 20 shifts by a mean 0.01 eV (0.7%). Like atoms' core levels in the perfect cells differ by up to 0.04 eV, and mostly by under 0.01, so a shift of under 0.1 eV means little. Searching 61 defects again, with three times the random moves, found a lower state at 7 of their 183 stable charges (4%).", "notes": ["In our tests on a few gas molecules, the frozen core of this PAW file for Si made Si 2p shifts about 10% larger than all-electron ΔSCF's in PySCF with bonds to F or Cl, and about 20% with bonds to O."], "lines": [{"line": "Si 2p", "atom": "Si1", "which": "the defect's own Si", "neighbours_in_r²SCAN": "6 O at 1.79 to 1.86 Å", "Bader_charge_in_r²SCAN_e": 3.24, "against": "the line of Si_Al(+1) in the same crystal", "shift_eV": {"r²SCAN": -1.1, "HSE06": -1.08, "PBEsol": -1.07}, "agreement_between_methods": "The three methods agree on the sign. They span 0.03 eV, or 3% of their mean size.", "parts_in_r²SCAN_eV": {"initial_state": -1.06, "screening": -0.04}, "alignment_and_images_included_in_r²SCAN_eV": -0.66, "reference_sites_in_r²SCAN": [{"neighbours": "6 O at 1.76 to 1.87 Å", "Bader_charge_e": 3.23}]}, {"line": "Ga 2p", "atom": "Ga2", "which": "the defect's own Ga", "neighbours_in_r²SCAN": "6 O at 2.10 to 2.58 Å", "Bader_charge_in_r²SCAN_e": 0.81, "against": "the line of Ga_Al(0) in the same crystal", "shift_eV": {"r²SCAN": -2.56, "HSE06": -2.64, "PBEsol": -2.42}, "agreement_between_methods": "The three methods agree on the sign. They span 0.22 eV, or 9% of their mean size.", "parts_in_r²SCAN_eV": {"initial_state": -2.18, "screening": -0.38}, "alignment_and_images_included_in_r²SCAN_eV": -0.32, "reference_sites_in_r²SCAN": [{"neighbours": "6 O at 1.90 to 2.05 Å", "Bader_charge_e": 1.98}]}, {"line": "O 1s", "atom": "O4", "which": "the O whose bonds the defect changes most, or one of several such, which is on or near a site of its own, 1.8 Å from the nearest part of the defect", "neighbours_in_r²SCAN": "1 Si at 1.79 Å and 2 Al at 1.82 to 1.86 Å", "Bader_charge_in_r²SCAN_e": -1.65, "against": "the line of O in the perfect crystal", "shift_eV": {"r²SCAN": -0.68, "HSE06": -0.66, "PBEsol": -0.65}, "agreement_between_methods": "The three methods agree on the sign. They span 0.03 eV, or 5% of their mean size.", "parts_in_r²SCAN_eV": {"initial_state": -0.49, "screening": -0.19}, "alignment_and_images_included_in_r²SCAN_eV": -0.3, "reference_sites_in_r²SCAN": [{"neighbours": "4 Al at 1.86 to 1.97 Å", "Bader_charge_e": -1.68}]}], "structure_in_r²SCAN": {"shape": "One Si lies on a 6-fold site of Al, with 6 O at 1.79 to 1.86 Å. One Ga lies 0.63 Å from a 6-fold site of Al, with 6 O at 2.10 to 2.58 Å. Those two atoms are 3.11 Å apart.", "largest_force_eV_per_Å": 0.03, "triplet_above_the_closed_shell_at_this_structure_and_k_point_eV": 2.38, "nearest_and_most_shifted_atoms": {"columns": "atom, x, y and z (Å from the defect's middle), Bader charge (e), and initial-state shift (eV; Al 2p, Ga 2p, O 1s and Si 2p) from its own site in the perfect crystal, or for one of the defect's own atoms from its reference", "rows": ["Si1 0.000 0.000 1.553 +3.24 -1.06", "Ga2 0.000 0.000 -1.553 +0.81 -2.18", "O3 0.715 -1.301 0.561 -1.65 -0.49", "O4 0.769 1.269 0.561 -1.65 -0.49", "O5 -1.483 0.032 0.560 -1.65 -0.49", "O6 1.566 -0.100 2.544 -1.67 -0.01", "O7 -0.870 -1.306 2.544 -1.67 -0.01", "O8 -0.696 1.407 2.544 -1.67 -0.01", "O9 -1.142 1.743 -1.782 -1.64 -1.44", "O10 2.081 0.119 -1.782 -1.64 -1.44", "O11 -0.939 -1.862 -1.782 -1.64 -1.44", "Al12 -0.001 2.762 1.260 +2.52 -0.36", "Al13 2.393 -1.381 1.260 +2.52 -0.36", "Al14 -2.392 -1.381 1.260 +2.52 -0.36", "O15 0.746 1.498 -3.913 -1.69 -0.29", "O16 -1.671 -0.103 -3.913 -1.69 -0.29", "Al17 2.428 -1.407 -2.616 +2.52 -0.52", "Al18 -2.433 -1.400 -2.616 +2.52 -0.52", "O19 -3.249 2.697 -1.755 -1.67 -0.84", "O20 3.961 1.466 -1.755 -1.67 -0.84", "O21 -0.711 -4.163 -1.755 -1.67 -0.84"]}, "references": {"Ga_Al(0)": "One Ga lies on a 6-fold site of Al, with 6 O at 1.90 to 2.05 Å.", "Si_Al(+1)": "One Si lies on a 6-fold site of Al, with 6 O at 1.76 to 1.87 Å."}, "primitive_cell_Å": ["-4.7596 0.0000 0.0000", "2.3798 -4.1219 0.0000", "-2.3798 1.3740 4.3321"], "supercell_matrix": [[-2, -3, -1], [0, 2, -1], [3, 0, -1]], "nearest_image_Å": 12.7}, "run_times": ["r²SCAN relaxation in VASP, with core levels and a triplet's single point, 3 runs (190 atoms): 496 to 518 s each on 16 vCPUs (AMD EPYC, Intel Xeon).", "r²SCAN relaxation of the perfect cell in VASP, with core levels (190 atoms): 185 s on 16 vCPUs (Intel Xeon).", "r²SCAN single point in VASP, and its Bader charges in critic2, 4 runs (190 atoms): 296 to 488 s each on 16 vCPUs (AMD EPYC).", "r²SCAN single points without a core hole and with each, in VASP, from a semilocal warm-up, 4 runs (190 atoms): 357 to 1,589 s each on 16 vCPUs (AMD EPYC).", "HSE06 single point without a core hole, in VASP, from a semilocal warm-up, 4 runs (190 atoms): 898 to 1,335 s each on 16 vCPUs (AMD EPYC).", "HSE06 single point with a core hole, in VASP, from a semilocal warm-up, 6 runs (190 atoms): 961 to 1,530 s each on 16 vCPUs (AMD EPYC, Intel Xeon).", "PBEsol single points without a core hole and with each, in VASP, from a semilocal warm-up, 4 runs (190 atoms): 210 to 530 s each on 16 vCPUs (AMD EPYC, Intel Xeon).", "PBEsol single point without a core hole, in VASP, from a semilocal warm-up (190 atoms): 137 s on 16 vCPUs (AMD EPYC)."]}